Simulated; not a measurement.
{"material": "GaN with Mg on 12.5% of the cation sites and Hf on 12.5% of the cation sites, stress-free", "wanted": "its permittivity, stiffness and piezoelectric constants", "series": ["GaN with 6 Mg on cation sites and 6 X on cation sites, in a cell of 48 formula units, stress-free: the element X changes", "GaN with n Mg on cation sites and n Hf on cation sites, in a cell of 48 formula units, stress-free: the number n changes", "GaN with 6 X on cation sites and 6 Hf on cation sites, in a cell of 48 formula units, stress-free: the element X changes"], "method": "Plane-wave PAW DFT in our DFT code, at 0 K, in a neutral periodic cell of 48 formula units, Ga36Mg6Hf6N48, with a smooth cutoff centred at 570 eV (510 in HSE06). Structures were searched with the learned potential PET-MAD, and relaxed on the forces of r²SCAN+rVV10. The cations are in one fixed quasi-random arrangement. The cell's a and c are relaxed, and it keeps its hexagonal shape. Values in r²SCAN, PBEsol, LDA and HSE06 are each relaxed again in that functional, on its own lattice. Gaps are between the last filled and the first empty level on four k-points that include Γ, after a search for lower electronic states. Optical permittivities and Born charges are by perturbation theory, on k-points that our DFT code refines. The ions' harmonic response, the stiffness and the Berry phases are by finite differences on a shifted 2×2×2 k-mesh, and in HSE06 on those four points.", "definitions": "Permittivities are relative and at fixed strain, stiffnesses are at fixed field, and piezoelectric constants are the proper ones. All are those of one domain, with no part from moving walls, hopping defects or a change of phase. Axis 3 is c, from a cation to the anion that it bonds along c, and the tensors are averaged about it. d33f = e33/C33 and e31f = e31 − e33·C13/C33 are a clamped film's, kt² = e33²/(e33² + ε₀·ε33·C33), and the sound speed is the longitudinal one at open circuit. The effective polar frequency is that at which one vibration with all the Born charges' strength would give the ions' part of the permittivity. The shifts are means along axis 3, for a field or a strain along it, and linearity is tested only there. Coordinations are Hoppe's effective ones.", "known_errors": ["Mean errors of r²SCAN+rVV10 against measurements at room temperature, with marks that were set beforehand: undoped wurtzites' stiffness, 5% on 15 values (mark 10%); undoped wurtzites' piezoelectric constants, 17% on 6 values (mark 20%); undoped wurtzites' static permittivity, 8% on 5 values (mark 15%); d33 in wurtzite alloys other than AlScN, 57% on 4 values (mark 30%), which misses; their gain in d33, 37% on 6 changes with doping (mark 50%); wurtzites' optical permittivity, 12% on 11 values (mark 10%) and 37% on 5 changes with doping (mark 50%), which misses.", "For GaN alone, the sizes were off by these amounts: static permittivity +0 to +1% (2 values); stiffness −2 to +5% (5 values); optical permittivity +1% (1 value).", "Most alloys' measured values are films' or resonators', and laboratories differ by up to about half, so that error may not all be the method's. Strained films, GaN's piezoelectric constants and hosts other than AlN, GaN and ZnO weren't checked against measurements.", "Against denser k-meshes, in three alloys, the semilocal permittivities, stiffnesses and e33 moved by 0.2% at most, and the shears' e by under 2%.", "In 8 polar cells VASP, along our DFT code's patterns of shifts, differed on average by 12.6% in the ions' part of ε33, 1.2% in e33 and 0.3% in C33.", "In 12 nitride alloys, the standard deviation between two or three quasi-random arrangements was 0 to 8% in e33, 1 to 12% in d33f and 0 to 5% in ε33."], "phases": {"wurtzite": {"static_permittivity_33": {"r²SCAN+rVV10": 12.23, "r²SCAN": 12.26, "PBEsol": 13.02, "LDA": 12.62, "HSE06": 12.07}, "static_permittivity_11": {"r²SCAN+rVV10": 10.0, "r²SCAN": 10.07, "PBEsol": 10.64, "LDA": 10.28, "HSE06": 9.76}, "optical_permittivity_33": {"r²SCAN+rVV10": 5.77, "r²SCAN": 5.75, "PBEsol": 6.33, "LDA": 6.17, "HSE06": 5.41}, "optical_permittivity_11": {"r²SCAN+rVV10": 5.53, "r²SCAN": 5.51, "PBEsol": 6.03, "LDA": 5.89, "HSE06": 5.2}, "e33_C_per_m2": {"r²SCAN+rVV10": 1.53, "r²SCAN": 1.42, "PBEsol": 1.48, "LDA": 1.6, "HSE06": 1.5}, "e31_C_per_m2": {"r²SCAN+rVV10": -0.54, "r²SCAN": -0.5, "PBEsol": -0.53, "LDA": -0.57, "HSE06": -0.52}, "e15_C_per_m2": {"r²SCAN+rVV10": -0.27, "r²SCAN": -0.25, "PBEsol": -0.26, "LDA": -0.29, "HSE06": -0.25}, "d33_pm_per_V": {"r²SCAN+rVV10": 8.3, "r²SCAN": 7.5, "PBEsol": 8.6, "LDA": 8.9, "HSE06": 8.0}, "d31_pm_per_V": {"r²SCAN+rVV10": -3.3, "r²SCAN": -3.0, "PBEsol": -3.5, "LDA": -3.6, "HSE06": -3.2}, "d15_pm_per_V": {"r²SCAN+rVV10": -3.3, "r²SCAN": -2.9, "PBEsol": -3.4, "LDA": -3.6, "HSE06": -2.9}, "d33f_pm_per_V": {"r²SCAN+rVV10": 5.57, "r²SCAN": 5.17, "PBEsol": 5.71, "LDA": 5.83, "HSE06": 5.49}, "e31f_C_per_m2": {"r²SCAN+rVV10": -1.16, "r²SCAN": -1.06, "PBEsol": -1.14, "LDA": -1.25, "HSE06": -1.11}, "thickness_coupling_kt2_percent": {"r²SCAN+rVV10": 7.3, "r²SCAN": 6.3, "PBEsol": 6.8, "LDA": 7.7, "HSE06": 7.1}, "C33_GPa": {"r²SCAN+rVV10": 275, "r²SCAN": 275, "PBEsol": 260, "LDA": 274, "HSE06": 273}, "C11_GPa": {"r²SCAN+rVV10": 305, "r²SCAN": 303, "PBEsol": 287, "LDA": 305, "HSE06": 308}, "C12_GPa": {"r²SCAN+rVV10": 135, "r²SCAN": 131, "PBEsol": 128, "LDA": 138, "HSE06": 132}, "C13_GPa": {"r²SCAN+rVV10": 112, "r²SCAN": 108, "PBEsol": 107, "LDA": 116, "HSE06": 109}, "C44_GPa": {"r²SCAN+rVV10": 83, "r²SCAN": 84, "PBEsol": 77, "LDA": 81, "HSE06": 86}, "sound_speed_along_c_km_per_s": {"r²SCAN+rVV10": 6.82, "r²SCAN": 6.81, "PBEsol": 6.63, "LDA": 6.75, "HSE06": 6.81}, "gap_eV": {"r²SCAN+rVV10": 2.03, "r²SCAN": 2.03, "PBEsol": 1.57, "LDA": 1.76, "HSE06": 2.84}, "lattice_constants_A": {"r²SCAN+rVV10": [3.256, 5.195], "r²SCAN": [3.262, 5.21], "PBEsol": [3.26, 5.205], "LDA": [3.23, 5.157], "HSE06": [3.264, 5.201]}, "what_explains_them_in_r²SCAN+rVV10": {"c_over_a": 1.596, "mean_u": 0.3823, "least_and_most_buckling_of_a_column_A": [0.47, 0.68], "volume_per_cation_site_A3": 23.85, "density_g_per_cm3": 6.382, "by_element": {"Ga": {"coordination": 3.9, "bond_A": 1.952, "bader_charge_e": 1.65, "born_charge_11_33_e": [2.68, 2.8], "shift_against_N_pm_per_MV_per_cm": 0.27, "shift_against_N_pm_per_percent_of_strain": 0.82}, "Hf": {"coordination": 4.0, "bond_A": 2.04, "bader_charge_e": 2.33, "born_charge_11_33_e": [3.45, 3.99], "shift_against_N_pm_per_MV_per_cm": 0.42, "shift_against_N_pm_per_percent_of_strain": 2.83}, "Mg": {"coordination": 4.0, "bond_A": 2.058, "bader_charge_e": 1.7, "born_charge_11_33_e": [1.87, 2.04], "shift_against_N_pm_per_MV_per_cm": 0.29, "shift_against_N_pm_per_percent_of_strain": 1.33}, "N": {"coordination": 3.9, "bond_A": 1.974, "bader_charge_e": -1.74, "born_charge_11_33_e": [-2.67, -2.85]}}, "largest_shear_stress_that_the_held_shape_leaves_GPa": 0.4, "effective_polar_frequency_11_33_per_cm": [536, 476], "ions'_part_of_the_permittivity_33": {"linear": 6.46, "between fields of ±1 MV/cm": 6.47}, "with_the_ions_clamped": {"e33_C_per_m2": -0.79, "C33_GPa": 404}, "ions'_part_of_e33_C_per_m2": {"linear": 2.32, "between strains of ±0.5%": 2.32}}}}, "changes": {"from": "GaN, stress-free", "the wurtzite phase's static permittivity along c": {"r²SCAN+rVV10": 1.69, "r²SCAN": 1.63, "PBEsol": 1.83, "LDA": 1.92, "HSE06": 1.79, "methods_agree_on_the_sign": "yes"}, "the wurtzite phase's e33, in C/m²": {"r²SCAN+rVV10": 0.74, "r²SCAN": 0.69, "PBEsol": 0.73, "LDA": 0.79, "HSE06": 0.73, "methods_agree_on_the_sign": "yes"}, "the wurtzite phase's d33 with its plane clamped, in pm/V": {"r²SCAN+rVV10": 3.61, "r²SCAN": 3.35, "PBEsol": 3.75, "LDA": 3.85, "HSE06": 3.57, "methods_agree_on_the_sign": "yes"}, "the wurtzite phase's thickness coupling kt², in %": {"r²SCAN+rVV10": 5.7, "r²SCAN": 4.9, "PBEsol": 5.3, "LDA": 6.0, "HSE06": 5.5, "methods_agree_on_the_sign": "yes"}, "the wurtzite phase's C33, in GPa": {"r²SCAN+rVV10": -129, "r²SCAN": -124, "PBEsol": -122, "LDA": -135, "HSE06": -128, "methods_agree_on_the_sign": "yes"}}, "r²SCAN+rVV10_structure_of_the_wurtzite_phase": {"cell_A": [[9.767, 0.0, 0.0], [0.0, 11.278, 0.0], [0.0, 0.0, 10.391]], "fractional_positions": {"Ga": "0.9968 0.0030 0.9979; 0.1644 0.2485 0.9990; 0.0023 0.1624 0.2518; 0.1643 0.4094 0.2501; 0.9988 0.9992 0.5025; 0.1631 0.2460 0.5045; 0.0003 0.1674 0.7491; 0.1633 0.4129 0.7501; 0.9995 0.4974 0.9955; 0.0002 0.6707 0.2567; 0.1643 0.9258 0.2563; 0.9968 0.4996 0.5064; 0.1598 0.7577 0.5107; 0.9943 0.6652 0.7449; 0.1675 0.9224 0.7463; 0.3304 0.1661 0.2565; 0.5008 0.4070 0.2557; 0.5031 0.2432 0.5094; 0.3319 0.4957 0.9993; 0.5041 0.7555 0.9901; 0.5012 0.9285 0.2548; 0.5054 0.7585 0.5084; 0.4975 0.9163 0.7512; 0.8351 0.2445 0.9949; 0.6678 0.1585 0.2557; 0.6685 0.9969 0.5034; 0.8340 0.2443 0.5054; 0.6688 0.1635 0.7456; 0.8332 0.4147 0.7510; 0.6665 0.5021 0.9913; 0.8329 0.7540 0.9945; 0.8351 0.9240 0.2525; 0.6724 0.4995 0.5103; 0.8359 0.7539 0.5046; 0.6703 0.6691 0.7487; 0.8358 0.9183 0.7512", "Hf": "0.1579 0.7538 0.9863; 0.5020 0.2497 0.9944; 0.3302 0.6706 0.2395; 0.3309 0.4972 0.4976; 0.8365 0.4119 0.2459; 0.6698 0.6718 0.2476", "Mg": "0.3337 0.0019 0.9969; 0.3339 0.0002 0.4990; 0.3317 0.1631 0.7446; 0.5021 0.4161 0.7459; 0.3358 0.6671 0.7502; 0.6691 0.9948 0.9956", "N": "0.9999 0.0019 0.1884; 0.1631 0.2488 0.1899; 0.9981 0.1649 0.4389; 0.1541 0.4139 0.4370; 0.9983 0.0032 0.6891; 0.1561 0.2535 0.6882; 0.9998 0.1681 0.9391; 0.1646 0.4173 0.9419; 0.0073 0.5056 0.1880; 0.1558 0.7575 0.1875; 0.9991 0.6646 0.4432; 0.1555 0.9134 0.4397; 0.9977 0.4991 0.6925; 0.1566 0.7521 0.6981; 0.9871 0.6585 0.9356; 0.1568 0.9230 0.9361; 0.3316 0.0019 0.2007; 0.5031 0.2459 0.1962; 0.3325 0.1799 0.4410; 0.5123 0.4147 0.4424; 0.3333 0.9900 0.6926; 0.5098 0.2452 0.6914; 0.3273 0.1757 0.9441; 0.4999 0.4253 0.9467; 0.3340 0.4906 0.1984; 0.5015 0.7598 0.1868; 0.3315 0.6752 0.4387; 0.5108 0.9135 0.4385; 0.3228 0.4957 0.6863; 0.5100 0.7497 0.6903; 0.3364 0.6632 0.9615; 0.4997 0.9105 0.9357; 0.6690 0.9993 0.1949; 0.8339 0.2406 0.1877; 0.6698 0.1645 0.4422; 0.8341 0.4144 0.4421; 0.6705 0.9975 0.6905; 0.8349 0.2505 0.6911; 0.6756 0.1678 0.9336; 0.8329 0.4144 0.9459; 0.6612 0.4974 0.1877; 0.8428 0.7555 0.1878; 0.6704 0.6649 0.4427; 0.8349 0.9157 0.4403; 0.6778 0.5054 0.6933; 0.8342 0.7522 0.6900; 0.6695 0.6670 0.9440; 0.8435 0.9123 0.9369"}}, "run_times": ["one phase's search with PET-MAD, and its r²SCAN+rVV10 relaxations in our DFT code, 2 runs (96 atoms): 181 to 216 s each on 8 vCPUs (AMD EPYC).", "r²SCAN+rVV10 relaxations and responses to fields and strains, for 1 phase, in our DFT code (96 atoms): 133 s on one H200.", "the phases relaxed again in r²SCAN, in our DFT code, with steps from PET-MAD (96 atoms): 87 s on 8 vCPUs (AMD EPYC).", "r²SCAN relaxations and responses to fields and strains, for 1 phase, in our DFT code (96 atoms): 85 s on one H200.", "the phases relaxed again in PBEsol, in our DFT code, with steps from PET-MAD (96 atoms): 43 s on 8 vCPUs (AMD EPYC).", "PBEsol relaxations and responses to fields and strains, for 1 phase, in our DFT code (96 atoms): 93 s on one H200.", "the phases relaxed again in LDA, in our DFT code, with steps from PET-MAD (96 atoms): 65 s on 8 vCPUs (AMD EPYC).", "LDA relaxations and responses to fields and strains, for 1 phase, in our DFT code (96 atoms): 75 s on one H200.", "HSE06 relaxations and responses to fields and strains, for 1 phase, in our DFT code (96 atoms): 228 s on one H200."]}